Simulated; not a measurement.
{"formula": "Ag2GeTe2S", "space_group": "Cmc2_1", "property": "point defect", "of": {"defect": "S vacancy"}, "method": {"name": "HSE06 supercell at one k-point, with the atoms held where r²SCAN+rVV10 left them after a search in PBEsol, and corrected for its size", "program": "VASP 6.6.1, with our DFT code for the band gap and the permittivities, and pydefect 0.10.1 for the correction", "known_error": "Seven anion vacancies' levels were 0.5 eV from measured ones on average."}, "notes": ["Charges from +2 to −2 were calculated, in a supercell of 48 atoms whose images lie 10.0 Å apart. There, at one mean-value k-point, away from Γ, VASP relaxed twelve defect structures with PBEsol, and then, with r²SCAN+rVV10, the best at each charge that the defect held. A relaxation stops, often at its first step in the second functional, once it is predicted to gain under 4 meV more in the first or 8 meV in the second, and that gain is counted. One that runs out of steps may have up to 50 meV left. The size correction (after Kumagai and Oba) uses a static permittivity of 12.4 to 16.2 by axis, from our DFT code's perturbation theory with r²SCAN. That functional gives this crystal a direct gap of only 0.48 eV, so the permittivity is a rough one, from a coarse k-mesh that avoids the points of high symmetry.", "The remaining notes are on the crystal's structure and ground state.", "r²SCAN+rVV10 puts Cu's and Ag's filled d levels too high, so such a compound's gap is typically 0.6 to 1.1 eV too narrow, and can close."], "caution": "Some of these results are doubtful; see the notes after them.", "values": {"host_band_gap_eV": 0.68, "stable_charges": [0, -1, -2], "transition_levels": [{"charges": "0/-1", "above_valence_band_eV": null, "below_conduction_band_eV": null}, {"charges": "-1/-2", "above_valence_band_eV": null, "below_conduction_band_eV": null}]}, "structure": {"cell": {"a": 13.102, "b": 7.352, "c": 6.824}, "sites": [["Ag", "8b", 0.1386, 0.1679, 0], ["Ge", "4a", 0, 0.355, 0.4977], ["Te", "8b", 0.1633, 0.1932, 0.3988], ["S", "4a", 0, 0.3616, 0.8517]], "relaxed_in": "r²SCAN+rVV10", "starting_structure": "a calculated one from the Alexandria database"}, "ground_state": {"method": "r²SCAN+rVV10", "program": "our DFT code", "energy_above_hull_meV_per_atom": 59, "magnetic_order": "none"}, "notes_on_the_results": {"notes": ["VASP then ran HSE06 on three of the defect's structures and on the perfect cell, with the atoms held. Those are the states that were stable in r²SCAN or might become so, and the hybrid hasn't tested any other charge. The valence-band top is the perfect cell's highest level, moved by r²SCAN's step from its k-point to the true top, and the gap of 0.7 eV is HSE06's by our DFT code. These values leave out spin–orbit coupling, which narrows the ground state's gap by 0.03 eV.", "A carrier is widely spread in the hybrid. In so small a cell its exchange with itself and the size correction then make its level too deep, so that isn't settled. In our tests such acceptors came out 0.15 to 0.35 eV deeper than measured.", "As the Fermi level rises through the gap, the defect's charge goes from 0 to −1, then −2. (0/−1) isn't settled, and came out 0.11 eV above the valence-band top and 0.57 eV below the conduction-band bottom. (−1/−2) isn't settled, and came out 0.41 eV above the valence-band top and 0.27 eV below the conduction-band bottom. No positive state was found to be stable in the gap.", "Counting from the valence-band top, the study from r²SCAN+rVV10's energies, in the same gap, has (0/−1) not settled; (−1/−2) at 0.18 eV.", "At a charge of 0, its 2 nearest Ge (at first 2.31 to 2.42 Å away) move by 0.1 to 0.5 Å inwards, and its 2 nearest Ag (at first 2.52 Å away) move about 0.5 Å inwards. At a charge of −1, with one unpaired electron and 46% of the atoms' spin on two Te and one Ge, its 2 nearest Ge (at first 2.31 to 2.42 Å away) move by 0.2 to 0.5 Å inwards, and its 2 nearest Ag (at first 2.52 Å away) move about 0.5 Å inwards. At a charge of −2, its 2 nearest Ge (at first 2.31 to 2.42 Å away) move about 0.45 Å inwards, and its 2 nearest Ag (at first 2.52 Å away) move about 0.5 Å inwards.", "At a charge of 0 and −1 a carrier has a wide orbital, which in so small a cell gains up to 0.10 eV too much by exchange with itself, so it may be bound that much less.", "That near the conduction-band bottom, and at so high a charge, (−1/−2) may not lie in the gap at all, given the error of the correction for the cell's size."]}, "run_times": {"this_property": ["Our DFT code, r²SCAN single point, 2 runs (12 atoms): 17 s (36 k-points) and 28 s (120 k-points) on 4 vCPUs (AMD EPYC).", "Our DFT code, r²SCAN single point with band energies, 2 runs (12 atoms, 72 k-points): 29 s (bands at 22 k-points) and 3.0 min (bands at 86 k-points) on 4 vCPUs (AMD EPYC).", "Our DFT code, HSE06 single point with band energies, 2 runs (12 atoms, 48 k-points): 3.8 min (bands at 4 k-points) and 3.8 min (bands at 5 k-points) on 16 vCPUs (AMD EPYC).", "Our DFT code, HSE06 single point (12 atoms, 48 k-points): 2.4 min on 16 vCPUs (AMD EPYC).", "Our DFT code, r²SCAN single point with band energies (12 atoms, 64 k-points, bands at 4 k-points): 19 s on 4 vCPUs (AMD EPYC).", "Our DFT code, r²SCAN DFPT permittivity and Born charges with their ground state (12 atoms, 36 k-points): 4.6 min on 16 vCPUs (AMD EPYC).", "Our DFT code, r²SCAN DFPT Γ-point phonons with their ground state (12 atoms, 36 k-points): 36 min on 16 vCPUs (AMD EPYC).", "pydefect, finite-size charge corrections, 13 runs: 2 to 4 s each on 4 vCPUs, summing to 34 s.", "Its runs, timed or not, include those on the perfect crystal, and the semilocal search for the defect's structures."]}}